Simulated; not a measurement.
{"formula": "SrNiRuAs2", "space_group": "I-4m2", "property": "relaxed structure and formation energy", "method": {"name": "r²SCAN", "program": "dft", "known_error": "On magnetic metals in our tests, it missed measured formation enthalpies by 0.08 eV per atom and volumes by 2% on average. Its competing phases and elements may have used any of our builds. Put on one zero, their energies agreed within 0.13 meV per atom in nine of ten, but about one magnetic run in fifty ended in another state."}, "notes": ["A learned potential took the relaxation's first steps, and DFT finished it. No distortion of lower symmetry was looked for, except any that an order of spins or orbitals brings, so the crystal may be unstable against one.", "The hull is built from a list of measured and predicted phases of these elements, in the same method. Most of those were relaxed by a learned potential and then loosely by DFT, which in a few left the potential's cell as it was.", "In our tests the cohesive energies of 22 transition metals missed by 0.4 eV per atom on average, and a compound carries its elements' errors in proportion.", "The states at the Fermi level are averaged over about 0.1 eV.", "Our list of phases has no other structure of this formula, so none was compared."], "caution": "Some of these results are doubtful; see the notes after them.", "values": {"formation_energy_eV_per_atom": -0.702, "energy_above_hull_meV_per_atom": 47, "cohesive_energy_eV_per_atom": 4.4, "band_gap_eV": 0.0, "states_at_fermi_level_per_eV_per_atom": 0.64, "unenhanced_sommerfeld_coefficient_mJ_per_K2_per_mol_of_atoms": 1.5, "density_g_per_cm3": 6.85, "volume_Å3_per_atom": 19.26, "magnetic_order": "ferromagnetic", "kind_of_order_is_decided_in_this_method": false, "net_moment_μB_per_formula_unit": 0.48, "dimensions_of_bonding": 3, "is_polar": false, "nearest_neighbours_Å": {"Ni–As": 2.39, "Ru–As": 2.39, "Sr–As": 3.29}, "neighbours": {"Sr": "8 As at 3.29 Å [SrAs₈ cube]", "Ni": "4 As at 2.39 Å and 4 Ru at 2.81 Å [NiAs₄ tetrahedron]", "Ru": "4 As at 2.39 Å and 4 Ni at 2.81 Å [RuAs₄ tetrahedron]", "As": "2 Ni at 2.39 Å, 2 Ru at 2.39 Å and 4 Sr at 3.29 Å"}, "shortest_distances_of_other_pairs_Å": {"Sr–Ni": 3.64, "Sr–Ru": 3.64, "Sr–Sr": 3.97, "Ni–Ni": 3.97, "Ru–Ru": 3.97}, "lowest_mixture_of_other_formulas": [{"formula": "SrNi2As2", "space_group": "I4/mmm", "share_of_atoms": 0.5, "formation_energy_eV_per_atom": -0.729, "structure_is_from": "the Materials Project"}, {"formula": "SrRu2As2", "space_group": "I4/mmm", "share_of_atoms": 0.5, "formation_energy_eV_per_atom": -0.769, "structure_is_from": "the Materials Project"}], "energy_above_that_mixture_meV_per_atom": 47}, "structure": {"cell": {"a": 3.973, "c": 12.207}, "sites": [["Sr", "2a", 0, 0, 0], ["Ni", "2c", 0, 0.5, 0.25], ["Ru", "2d", 0, 0.5, 0.75], ["As", "4e", 0, 0, 0.3593]], "relaxed_in": "r²SCAN", "before_relaxation": {"source": "a calculated one from the Open Quantum Materials Database", "space_group": "I-4m2", "cell": {"a": 4.02, "c": 12.152}, "sites": [["Sr", "2a", 0, 0, 0], ["Ni", "2c", 0, 0.5, 0.25], ["Ru", "2d", 0, 0.5, 0.75], ["As", "4e", 0, 0, 0.3624]]}}, "notes_on_the_results": {"notes": ["Through its 8 As, Sr shares faces with 4 Sr, edges with 4 Sr, 4 Ni and 4 Ru, and corners with 8 Ni and 8 Ru. Through its 4 As, Ni shares edges with 4 Sr and 4 Ru, and corners with 8 Sr and 4 Ni (Ni–As–Ni 112°). Through its 4 As, Ru shares edges with 4 Sr and 4 Ni, and corners with 8 Sr and 4 Ru (Ru–As–Ru 112°).", "The formation energy is relative to fcc Sr (ferromagnetic in r²SCAN, unlike the real metal; the moments lower that metal by about 8 meV per Sr atom), ferromagnetic fcc Ni, hcp Ru and black As (not its usual form).", "The magnetic order is undecided, since the lowest states are too close to rank with confidence. DFT often gives a metal weak moments that the real one lacks, so this one's may not be real."]}, "run_times": {"relaxation_and_ground_state": ["The learned potential PET-OMat, first guess at the structure, which DFT may not use (5 atoms): 11 s on 4 vCPUs (Intel Xeon).", "r²SCAN single point, 10 runs: from 9 s (5 atoms, 100 k-points, spin-polarised) to 40 s (5 atoms, 972 k-points, spin-polarised) on 4 vCPUs (AMD EPYC), summing to 3.5 min.", "r²SCAN single point, 3 runs (10 atoms, spin-polarised): from 11 s (486 k-points) to 13 s (288 k-points, light settings) on 16 vCPUs (AMD EPYC), summing to 37 s.", "r²SCAN relaxation (5 atoms, 400 k-points, spin-polarised, 6 steps): 28 s on 4 vCPUs (AMD EPYC).", "r²SCAN relaxation, 2 runs (spin-polarised, 5 steps): 17 s (5 atoms, 972 k-points) and 28 s (10 atoms, 486 k-points) on 16 vCPUs (AMD EPYC).", "r²SCAN single point with band energies (5 atoms, 972 k-points, bands at 210 k-points, spin-polarised): 19 s on 16 vCPUs (AMD EPYC).", "Together these used 44 vCPU-minutes."]}}